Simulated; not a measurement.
{"material": "amorphous SiO₂/largely crystalline HfO₂ with an oxide layer of 75% Li and 25% Dy", "family": "dipole layers between amorphous silica and largely crystalline hafnia", "design": {"dopant": "Li", "codopant": "Dy", "share": 25}, "added_cations_1e14_per_cm2": {"Dy": 1.81, "Li": 5.44}, "method": "Learned potentials made this structure. NEP89 quenched the two films, and PET-MAD relaxed them, and then, with every mass set to 25 u, melted the middle of the stack at 5000 K, held it at 3200 K for 4.5 ps, cooled it to 1400 K in 9 ps and then to 100 K, and relaxed it. r²SCAN in our DFT code at 500 eV (PAW, Γ point, dipole correction) then relaxed it for up to 12 steps, towards 0.12 eV/Å. Atoms tagged 0 stayed where the potentials put them, and those tagged 2 moved as one body. The undoped stacks' and crystalline oxides' values were calculated beforehand in our DFT code, with the same PAW files. A threshold shift is the vacuum step of a blank, which is the same stack with a layer of HfO₂, less this stack's. The learned potential is poor for open 4f shells, so it melted Y in place of Dy, and only the DFT relaxation tells the two apart. There Dy is trivalent, with its 4f electrons held in the core, so their levels are left out of the gap.", "check_against_measurements": {"summary": "This method missed its check against measured shifts twice. At first, against the stack with no layer, only three of La, Al, Y, Mg and Sc had the right sign, where four were asked. The blank was brought in after that, and Ti, Ta, Sr and three lanthanides were tried, the last with Y standing in for them in the melt. Differences between layers were then 0.32 V off (root mean square), where 0.25 was allowed and predicting no change gives 0.44. Against the blank, ten of the 11 shifts were too negative, and two of the three measured as positive weren't reproduced. The most negative shift was about twice the largest reported for it, and for the four new elements with negative measured shifts, differences were no better than predicting none. So the check supports a large change's direction, and not its size. Most measured doses are unknown, and two values are inferred from abstracts. The other elements, and the gap, thickness and energy, are unchecked.", "properties": {"threshold shift": {"bar": "missed, with differences between layers 0.32 V off, where 0.25 was allowed and predicting no change gives 0.44, and two of three measured positive shifts not reproduced", "least_change_taken_as_resolved": "0.75 V"}}}, "limits": "There is no silicon channel, gate metal or fixed charge, and the layer was put at the interface by hand. The potentials have no explicit long-range electrostatics. PET-MAD's energies favour large dipoles more than r²SCAN's do, so it probably exaggerates differences between layers. The slab's free faces can set its gap. The melt's height is fixed by an assumed volume for each oxide, which the added thickness mostly repeats.", "caution": "Some of these results are doubtful; see the notes after them.", "zero_of_the_shifts": "The blank only adds HfO₂ to HfO₂, which should shift nothing, yet its vacuum step lies 0.26 ± 0.05 V from that of the stack with no layer, for an unknown cause. So the zero of these shifts is unsure by about that much, and those from the blank were mostly more negative than the measured ones.", "cells": 128, "threshold_shift_V": {"mean": -0.707, "standard_error": 0.075}, "added_thickness_angstrom": {"mean": 1.309, "standard_error": 0.022}, "slab_gap_r2SCAN_plus_HSE06_opening_eV": {"mean": 4.945, "standard_error": 0.063}, "energy_per_cation_from_crystalline_oxide_eV": {"mean": -0.531, "standard_error": 0.031}, "single_cells_shifts_V": [0.05, -1.2, 0.52, -2.14, -1.26, -0.79, -0.72, -1.83, 0.67, -0.72, -1.18, -1.34, 0.03, -1.31, -0.16, -1.71, -0.81, 0.21, 0.4, -0.71, -0.36, -1.14, -0.33, -0.44, -0.32, 1.21, -0.52, -0.59, -0.64, -2.18, -0.11, -2.32, -1.24, -0.08, -0.44, -2.07, -1.56, -1.01, 0.52, 1.18, -0.85, 0.45, -2.0, -2.13, 0.08, 0.84, -1.04, -0.41, 0.04, -1.16, -1.42, -0.81, -0.02, -0.58, 0.08, 0.88, -1.36, -0.83, 0.45, 0.31, 0.4, -1.9, -0.29, -0.24, -0.69, 0.01, 0.53, -0.88, -0.09, -0.72, 0.57, 1.12, 0.63, -1.26, -0.75, -2.11, -0.67, -1.77, -1.12, -0.18, -0.94, -2.33, -1.32, -0.73, -1.49, -1.36, -0.65, -1.35, -0.62, -0.79, -0.41, 0.1, 0.64, -0.95, -1.09, -0.52, -0.32, -0.37, -0.89, -2.56, -1.28, -1.94, -1.15, -0.5, 0.37, -0.22, -1.05, -1.46, 0.09, -0.82, -0.45, -1.82, -1.06, -1.41, -0.84, -2.04, -1.69, -1.68, -1.6, -0.55, -2.04, 0.64, -0.57, 0.16, -0.8, -0.88, -1.44, -1.23], "report": "Means over 128 cells, each ± its standard error. Learned potentials melted, quenched and relaxed them, and r²SCAN relaxed their middles further.\nThreshold shift from the blank: −0.71 ± 0.07 V. Single cells scatter by 0.84 V, with quartiles of −1.29, −0.73 and −0.11 V.\nThat is a dipole of −0.26 ± 0.03 D for each added cation, counted positive where the hafnia's side is positive.\nFrom the stack with no layer, the shift would be −0.44 ± 0.08 V. The check against measurements didn't settle which zero is better.\nFormal ionic charges on the same atoms, with no electronic screening, would give −1.03 ± 0.29 V from the blank.\nIn 4 of the cells, HSE06 at fixed atoms moves the shift by −0.01 ± 0.01 V. That isn't included.\nMeasured with Dy alone, in other stacks: about −0.25 V from a 1 nm cap, of which an unknown share reached the interface (Van Elshocht et al., Journal of Vacuum Science and Technology B 27, 209, 2009).\nNo measured shift was compared for Li.\nDy: effective coordination number 5.1, with Dy–O bonds of 2.25 Å. Of its oxygens, 56% also bind Si and 59% Hf. Its depths have a standard deviation of 1.5 Å.\nLi: effective coordination number 3.0, with Li–O bonds of 1.95 Å. Of its oxygens, 63% also bind Si and 53% Hf. Its depths have a standard deviation of 2.6 Å.\nAgainst the stack with no layer, Si–O–Si bridges change by −2.7 ± 0.2 a cell, and oxygens on just one Si by +5.5 ± 0.3. Against the blank, whose HfO₂ itself opens about two bridges, they change by −0.6 ± 0.2 and +1.4 ± 0.3.\nCells with an O–O bond: 1.\nThickness added to the stack with no layer: +1.31 ± 0.02 Å. The melt was held 1.36 Å taller, by an assumed 18.8 Å³ for each added cation with its oxygen, so this thickness mostly repeats an input.\nGap of the whole slab: 4.94 ± 0.06 eV, against 5.09 in the blank. It is r²SCAN's mean of 3.91 eV, plus the 1.03 eV that HSE06 adds in 4 of the cells.\nIn r²SCAN the highest filled state lies 94% on O, with 30% in the two unmelted outer layers. In r²SCAN the lowest empty state lies 49% on O, 40% on Hf, 8% on Si, with 70% in the two unmelted outer layers. A state's shares are as our DFT code divides it among the atoms, and another division would give other shares.\nEnergy to take in a cation from Dy₂O₃ (space group 206, relaxed in r²SCAN in VASP) and Li₂O (space group 225, relaxed in r²SCAN in VASP): −0.53 ± 0.03 eV. It includes what the fast quench leaves in the glass.\nThe learned potential is poor for open 4f shells, so it melted Y in place of Dy, and only the DFT relaxation tells the two apart. There Dy is trivalent, with its 4f electrons held in the core, so their levels are left out of the gap.\nr²SCAN's root mean square force on the melted atoms was 0.20 eV/Å before it relaxed them. The largest force left in a cell has a median of 0.10 eV/Å, and is at most 1.92.", "notes_on_the_results": {"known_limit": "Where our DFT code holds a lanthanide's 4f shell in the core, it uses pslibrary's PAW files with an added f projector. That projector was set by agreement with VASP, so a repeat in VASP isn't wholly independent. "}, "run_times": ["melt and quench of 2 cells with the learned potential PET-MAD, 64 runs (158 atoms): 2,567 to 4,824 s each on 4 vCPUs (AMD EPYC, Intel Xeon).", "r²SCAN relaxation in our DFT code, 128 runs (158 atoms): 110 to 700 s each on 16 vCPUs (AMD EPYC, Intel Xeon).", "HSE06 single point in our DFT code, 4 runs (158 atoms): 462 to 659 s each on 16 vCPUs (AMD EPYC)."]}